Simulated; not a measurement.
{"formula": "La3Pd3Bi4", "space_group": "I-43d", "property": "relaxed structure and formation energy", "method": {"name": "r²SCAN+rVV10", "program": "dft"}, "notes": ["A learned potential took the relaxation's first steps, and DFT finished it. No distortion of lower symmetry was looked for, except any that an order of spins or orbitals brings, so the crystal may be unstable against one.", "The hull is built from a list of measured and predicted phases of these elements, in the same method. Most of those were relaxed by a learned potential and then loosely by DFT, which in a few left the potential's cell as it was.", "In our tests the cohesive energies of 22 transition metals missed by 0.4 eV per atom on average, and a compound carries its elements' errors in proportion.", "Without spin–orbit coupling, which lowers free atoms of Tl, Pb, Bi and Po, the cohesive energy is too high.", "The states at the Fermi level are averaged over about 0.1 eV.", "The formation energy is relative to double hcp La, fcc Pd (ferromagnetic in r²SCAN+rVV10, unlike the real metal; the moments lower that metal by about 10 meV per Pd atom) and rhombohedral Bi.", "Our list of phases has no other structure of this formula, so none was compared."], "values": {"formation_energy_eV_per_atom": -0.97, "energy_above_hull_meV_per_atom": 16, "cohesive_energy_eV_per_atom": 4.59, "band_gap_eV": 0.0, "states_at_fermi_level_per_eV_per_atom": 0.7, "unenhanced_sommerfeld_coefficient_mJ_per_K2_per_mol_of_atoms": 1.65, "density_g_per_cm3": 9.94, "volume_Å3_per_atom": 26.25, "magnetic_order": "none", "formation_energy_with_spin_orbit_eV_per_atom": -0.966, "band_gap_with_spin_orbit_eV": 0.0, "states_at_fermi_level_with_spin_orbit_per_eV_per_atom": 0.77, "dimensions_of_bonding": 3, "is_polar": false, "nearest_neighbours_Å": {"Pd–Bi": 2.84, "La–Pd": 3.11}, "neighbours": {"La": "4 Pd at 3.11 Å and 8 Bi (4 at 3.51 and 4 at 3.52 Å)", "Pd": "4 Bi at 2.84 Å and 4 La at 3.11 Å", "Bi": "3 Pd at 2.84 Å and 6 La (3 at 3.51 and 3 at 3.52 Å)"}, "shortest_distances_of_other_pairs_Å": {"Bi–Bi": 3.79}, "lowest_mixture_of_other_formulas": [{"formula": "LaPdBi", "space_group": "F-43m", "share_of_atoms": 0.8, "formation_energy_eV_per_atom": -1.094, "structure_is_from": "the Materials Project"}, {"formula": "LaBi2", "space_group": "C2/m", "share_of_atoms": 0.1, "formation_energy_eV_per_atom": -0.887, "structure_is_from": "our own calculations"}, {"formula": "PdBi2", "space_group": "Fm-3m", "share_of_atoms": 0.1, "formation_energy_eV_per_atom": -0.222, "structure_is_from": "Alexandria"}], "energy_above_that_mixture_meV_per_atom": 16}, "structure": {"cell": {"a": 10.164}, "sites": [["La", "12a", 0.375, 0, 0.25], ["Pd", "12b", 0.875, 0, 0.25], ["Bi", "16c", 0.0829, 0.0829, 0.0829]], "relaxed_in": "r²SCAN+rVV10", "before_relaxation": {"source": "a calculated one from the Alexandria database", "space_group": "I-43d", "cell": {"a": 10.253}, "sites": [["La", "12a", 0.375, 0, 0.25], ["Pd", "12b", 0.875, 0, 0.25], ["Bi", "16c", 0.0839, 0.0839, 0.0839]]}}, "notes_on_the_results": {"notes": ["The values with spin–orbit coupling rest on a further run, with no atom moved. All the others leave it out. The coupling's change in the states at the Fermi level is only rough, above all near a band's edge, since its tetrahedra aren't corrected for the bands' curvature.", "The PdBi₂ in the mixture lies 8 meV per atom below a measured form, which is in space group C2/m (COD 9012855).", "The relaxed crystal is itself among the listed phases, one built by analogy with a form of Ce₃Pd₃Bi₄.", "No lower state came from starting with parallel or opposed spins."], "on_the_method": {"known_error": "On compounds with a large volume per atom in our tests, it missed measured formation enthalpies by 0.06 eV per atom and volumes by 1.7% on average. Its competing phases and elements may have used any of our builds. Put on one zero, their energies agreed within 0.13 meV per atom in nine of ten, but about one magnetic run in fifty ended in another state."}}, "run_times": {"relaxation_and_ground_state": ["The learned potential PET-MAD, first guess at the structure, which DFT may not use (20 atoms): 23 s on 4 vCPUs (AMD EPYC).", "r²SCAN+rVV10 single point, 2 runs (20 atoms): 22 s (4×4×4 k-mesh, light settings) and 33 s (3×3×3 k-mesh, spin-polarised) on 4 vCPUs (Intel Xeon).", "r²SCAN+rVV10 single point, 8 runs: from 10 s (20 atoms, 4×4×4 k-mesh, spin-polarised, light settings) to 1.7 min (40 atoms, 32 k-points, spin-polarised, light settings) on 16 vCPUs, summing to 3.9 min.", "r²SCAN+rVV10 relaxation (20 atoms, 5×5×5 k-mesh, 3 steps): 20 s on 16 vCPUs (Intel Xeon).", "r²SCAN+rVV10 single point with band energies, 2 runs (20 atoms, 5×5×5 k-mesh, bands at 29 k-points): 17 to 23 s each on 16 vCPUs.", "r²SCAN+rVV10 single point with density of states (20 atoms, 32 k-points, 256-point k-mesh for the density of states): 30 s on 16 vCPUs (Intel Xeon).", "r²SCAN+rVV10+SOC single point with density of states (20 atoms, 32 k-points, 256-point k-mesh for the density of states): 1.8 min on 16 vCPUs (Intel Xeon).", "Together these used 2.0 vCPU-hours."]}}